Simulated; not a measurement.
{"material": "amorphous SiO₂/largely crystalline HfO₂ with an oxide layer of 75% P and 25% Pa", "family": "dipole layers between amorphous silica and largely crystalline hafnia", "design": {"dopant": "P", "codopant": "Pa", "share": 25}, "added_cations_1e14_per_cm2": {"P": 5.44, "Pa": 1.81}, "method": "Learned potentials made this structure. NEP89 quenched the two films, and PET-MAD relaxed them, and then, with every mass set to 25 u, melted the middle of the stack at 5000 K, held it at 3200 K for 4.5 ps, cooled it to 1400 K in 9 ps and then to 100 K, and relaxed it. r²SCAN at 500 eV (PAW, Γ point, dipole correction) then relaxed it for up to 12 steps, towards 0.12 eV/Å. Atoms tagged 0 stayed where the potentials put them, and those tagged 2 moved as one body. The undoped stacks' and crystalline oxides' values were calculated beforehand in the DFT code, with the same PAW files. A threshold shift is the vacuum step of a blank, which is the same stack with a layer of HfO₂, less this stack's. In trials with P alone, no chain of bonds joined the silica to the hafnia in 3 of 16 cells. The shift of such a cell is that of two separate faces with the oxide between them, and not of a bonded gate stack.", "check_against_measurements": "This method missed its check: for six elements, differences between mean shifts were 0.32 V off, where 0.25 was allowed and predicting no change gives 0.44. That supports a large change's direction, and not its size. The other quantities are unchecked. No measured shift was compared for P. No measured shift was compared for Pa.", "limits": "There is no silicon channel, gate metal or fixed charge, and the layer was put at the interface by hand. The potentials have no explicit long-range electrostatics. PET-MAD's energies favour large dipoles more than r²SCAN's do, so it probably exaggerates differences between layers. The slab's free faces can set its gap. The melt's height is fixed by an assumed volume for each oxide, which the added thickness mostly repeats.", "note": "This is one small glass. Its step scatters from glass to glass by 0.6 to 1.2 V, depending on the layer, so only the mean of many is a prediction. A state's shares are as the DFT code divides it among the atoms, and another division would give other shares.", "zero_of_the_shifts": "The blank only adds HfO₂ to HfO₂, which should shift nothing, yet its vacuum step lies 0.26 ± 0.05 V from that of the stack with no layer, for an unknown cause. So the zero of these shifts is unsure by about that much, and those from the blank were mostly more negative than the measured ones.", "threshold_shift_of_all_cells_V": {"mean": -0.594, "standard_error": 0.094, "cells": 126, "mean_from_the_stack_with_no_layer": -0.326}, "r2SCAN": {"vacuum_step_hafnia_less_silica_eV": -2.345, "slab_gap_eV": 2.2, "highest_filled_state_shares": {"O": 0.94, "Si": 0.0, "Hf": 0.01, "P": 0.04, "Pa": 0.0}, "lowest_empty_state_shares": {"O": 0.09, "Si": 0.0, "Hf": 0.0, "P": 0.0, "Pa": 0.9}, "threshold_shift_V": 0.439, "largest_force_left_eV_per_angstrom": 0.077, "dopants": {"P": {"effective_coordination_number": 3.89, "oxygen_bond_angstrom": 1.544, "share_of_its_oxygens_on_Si": 0.13, "share_of_its_oxygens_on_Hf": 0.65}, "Pa": {"effective_coordination_number": 4.65, "oxygen_bond_angstrom": 2.13, "share_of_its_oxygens_on_Si": 0.1, "share_of_its_oxygens_on_Hf": 0.7}}, "Si_O_Si_bridges": 45, "oxygens_on_one_Si": 6, "O_O_bonds": 0}, "structure_from_the_learned_potentials": {"cell_angstrom": [10.5, 10.5, 30.0], "elements": "O O O O O Si O Si O O O O Si O Si O Si O Si O O O O Si O Si Si Si O Si O O O Si O Si Si O Si Si O O Si O O Si O Si O O O O O O O Si Si O O O O Si O O O O O O Si O O Si O Hf O O O O Hf Hf O O Hf O O Hf O O Hf O Hf O O O O O Hf O Hf O O O O O O O Hf O O O Hf Hf Hf O O Hf O Hf Hf O O O Hf Hf Hf O O O O O O Hf Hf Hf O O Hf O O O O O O Hf P O O O P O P O O O Pa O P O P O O O O O O O O P O Pa O O", "tags": "0001011101010110011000000001011011100000001011011100110001011111101111011222212112112211212122221211222212212112211212122211112221121112111112121111111111111111111111111111", "positions_angstrom": [[1.98, 3.914, 7.784], [7.871, 2.614, 7.902], [5.545, 5.747, 6.406], [5.405, 8.38, 10.383], [4.013, 0.08, 5.826], [0.133, 2.855, 13.165], [3.121, 5.935, 11.513], [0.394, 5.37, 11.497], [9.98, 6.447, 5.024], [9.068, 3.063, 12.836], [4.756, 4.007, 8.173], [5.59, 2.023, 10.033], [0.583, 4.335, 8.513], [7.544, 9.478, 9.45], [4.177, 9.115, 11.157], [0.914, 9.46, 8.763], [7.845, 2.907, 6.287], [0.914, 4.057, 12.377], [2.108, 10.358, 9.332], [8.814, 4.104, 5.766], [8.344, 1.584, 5.451], [6.611, 7.559, 8.083], [1.002, 4.284, 5.37], [5.262, 9.753, 6.442], [1.362, 9.98, 6.25], [8.335, 0.04, 5.974], [10.143, 5.045, 5.864], [8.309, 10.428, 10.524], [5.351, 8.254, 5.818], [5.799, 3.622, 13.371], [0.36, 1.339, 12.602], [2.798, 0.661, 8.077], [9.279, 5.439, 11.681], [5.763, 1.186, 11.463], [4.182, 9.953, 17.519], [9.176, 7.733, 5.662], [5.084, 4.227, 6.604], [10.095, 8.07, 6.959], [2.203, 3.553, 6.196], [0.196, 9.522, 7.315], [6.27, 3.27, 6.036], [4.989, 9.603, 8.029], [4.846, 3.443, 9.684], [9.394, 0.018, 7.229], [8.945, 1.13, 9.717], [4.018, 4.651, 11.505], [2.123, 1.965, 5.891], [2.474, 7.045, 12.529], [7.196, 0.454, 11.544], [4.375, 4.314, 13.047], [6.756, 10.362, 6.313], [8.835, 9.25, 5.045], [3.509, 8.259, 12.31], [4.605, 0.095, 11.639], [10.26, 2.956, 8.686], [2.582, 0.539, 6.478], [6.294, 7.138, 6.536], [3.104, 9.321, 9.978], [7.734, 7.048, 5.855], [9.136, 4.183, 17.631], [8.147, 3.538, 10.38], [8.335, 4.15, 11.89], [7.0, 4.483, 12.719], [0.93, 6.8, 12.026], [1.328, 0.682, 10.521], [10.331, 5.324, 7.467], [3.422, 3.428, 10.544], [0.75, 5.089, 9.928], [8.781, 2.61, 9.214], [5.402, 4.704, 10.593], [3.7, 4.014, 5.788], [6.119, 8.792, 9.003], [1.565, 5.829, 17.326], [1.784, 7.371, 23.448], [5.282, 0.688, 24.976], [0.034, 1.002, 23.15], [5.28, 3.495, 24.914], [3.702, 0.083, 20.151], [8.785, 2.121, 23.443], [7.562, 4.586, 16.12], [8.926, 10.164, 20.146], [1.782, 0.688, 24.971], [3.823, 3.725, 20.7], [5.803, 1.491, 17.524], [5.285, 8.748, 24.922], [5.285, 7.372, 23.453], [10.342, 7.884, 19.022], [2.915, 4.884, 19.308], [3.535, 10.037, 24.548], [1.724, 7.642, 21.333], [0.035, 10.039, 24.546], [6.563, 6.077, 15.148], [3.533, 1.003, 23.156], [8.784, 5.936, 24.973], [5.279, 5.935, 24.976], [7.038, 8.78, 22.971], [5.397, 0.954, 19.307], [0.033, 6.255, 23.154], [2.072, 1.198, 19.55], [6.151, 9.613, 19.378], [1.782, 5.935, 24.969], [3.533, 6.255, 23.153], [1.78, 3.496, 24.909], [7.033, 6.256, 23.161], [5.339, 2.125, 21.198], [3.527, 3.525, 22.959], [0.031, 4.784, 24.538], [7.072, 7.166, 19.117], [0.033, 8.776, 22.968], [8.439, 4.623, 20.319], [10.368, 3.511, 20.839], [3.53, 4.785, 24.54], [5.282, 2.121, 23.447], [8.787, 2.43, 21.493], [8.381, 7.723, 14.666], [7.035, 10.038, 24.552], [6.235, 4.167, 17.479], [1.782, 2.12, 23.44], [5.231, 8.154, 17.798], [1.787, 8.746, 24.917], [8.782, 3.497, 24.912], [0.028, 3.526, 22.955], [2.239, 7.367, 15.903], [4.9, 2.927, 16.617], [0.052, 8.717, 20.8], [7.514, 1.675, 19.557], [7.032, 3.529, 22.961], [7.034, 1.006, 23.162], [8.785, 8.748, 24.925], [0.308, 5.236, 20.056], [1.342, 10.164, 20.542], [7.032, 4.786, 24.545], [7.029, 3.381, 20.893], [3.402, 8.668, 20.782], [1.895, 0.557, 17.641], [8.788, 0.689, 24.973], [6.988, 8.372, 20.673], [1.786, 2.625, 21.103], [5.496, 4.67, 20.76], [8.428, 2.727, 15.682], [8.99, 0.701, 17.743], [3.542, 8.779, 22.966], [8.815, 7.587, 21.28], [8.785, 7.374, 23.453], [3.036, 0.06, 16.656], [4.036, 7.199, 16.616], [2.502, 6.739, 14.109], [5.24, 7.795, 21.391], [2.293, 4.618, 17.916], [5.96, 3.468, 14.976], [8.871, 0.914, 19.235], [3.543, 1.302, 15.941], [0.149, 7.486, 15.675], [3.829, 7.767, 19.186], [9.195, 6.176, 19.013], [10.171, 1.841, 19.492], [0.57, 0.044, 11.778], [3.78, 2.384, 19.156], [6.733, 7.597, 14.882], [1.304, 9.519, 12.503], [5.731, 2.156, 12.728], [2.412, 9.438, 15.826], [9.354, 5.364, 14.925], [9.658, 9.944, 11.336], [3.353, 4.179, 16.905], [0.496, 2.762, 14.743], [8.586, 6.554, 16.846], [9.338, 6.781, 15.479], [6.05, 8.153, 13.718], [10.107, 2.582, 16.67], [6.527, 8.316, 16.245], [1.314, 3.392, 18.08]]}, "structure_after_r2SCAN": {"cell_angstrom": [10.5, 10.5, 30.0], "elements": "O O O O O Si O Si O O O O Si O Si O Si O Si O O O O Si O Si Si Si O Si O O O Si O Si Si O Si Si O O Si O O Si O Si O O O O O O O Si Si O O O O Si O O O O O O Si O O Si O Hf O O O O Hf Hf O O Hf O O Hf O O Hf O Hf O O O O O Hf O Hf O O O O O O O Hf O O O Hf Hf Hf O O Hf O Hf Hf O O O Hf Hf Hf O O O O O O Hf Hf Hf O O Hf O O O O O O Hf P O O O P O P O O O Pa O P O P O O O O O O O O P O Pa O O", "tags": "0001011101010110011000000001011011100000001011011100110001011111101111011222212112112211212122221211222212212112211212122211112221121112111112121111111111111111111111111111", "positions_angstrom": [[1.98, 3.914, 7.784], [7.871, 2.614, 7.902], [5.545, 5.747, 6.406], [5.416, 8.439, 10.4], [4.013, 0.08, 5.826], [0.105, 2.982, 13.115], [3.108, 6.023, 11.512], [0.387, 5.481, 11.445], [9.98, 6.447, 5.024], [9.046, 3.224, 12.797], [4.756, 4.007, 8.173], [5.594, 2.077, 10.057], [0.583, 4.335, 8.513], [7.555, 9.497, 9.447], [4.199, 9.189, 11.175], [0.914, 9.46, 8.763], [7.845, 2.907, 6.287], [0.903, 4.189, 12.36], [2.098, 10.371, 9.334], [8.814, 4.104, 5.766], [8.344, 1.584, 5.451], [6.611, 7.559, 8.083], [1.002, 4.284, 5.37], [5.262, 9.753, 6.442], [1.362, 9.98, 6.25], [8.335, 0.04, 5.974], [10.143, 5.045, 5.864], [8.311, 10.446, 10.527], [5.351, 8.254, 5.818], [5.797, 3.751, 13.26], [0.309, 1.475, 12.542], [2.798, 0.661, 8.077], [9.27, 5.564, 11.589], [5.785, 1.241, 11.481], [4.244, 10.474, 17.489], [9.176, 7.733, 5.662], [5.084, 4.227, 6.604], [10.095, 8.07, 6.959], [2.203, 3.553, 6.196], [0.196, 9.522, 7.315], [6.27, 3.27, 6.036], [4.989, 9.603, 8.029], [4.828, 3.472, 9.681], [9.394, 0.018, 7.229], [8.936, 1.168, 9.744], [3.954, 4.707, 11.45], [2.123, 1.965, 5.891], [2.458, 7.142, 12.516], [7.2, 0.482, 11.545], [4.319, 4.331, 12.98], [6.756, 10.362, 6.313], [8.835, 9.25, 5.045], [3.514, 8.34, 12.331], [4.599, 0.181, 11.65], [10.26, 2.956, 8.686], [2.582, 0.539, 6.478], [6.294, 7.138, 6.536], [3.103, 9.366, 10.011], [7.734, 7.048, 5.855], [9.121, 4.688, 17.384], [8.138, 3.606, 10.334], [8.324, 4.281, 11.805], [6.986, 4.645, 12.626], [0.926, 6.916, 11.973], [1.315, 0.715, 10.513], [10.331, 5.324, 7.467], [3.376, 3.477, 10.501], [0.77, 5.129, 9.905], [8.776, 2.633, 9.206], [5.356, 4.756, 10.572], [3.7, 4.014, 5.788], [6.128, 8.804, 9.0], [1.477, 6.282, 17.26], [1.665, 7.832, 23.351], [5.162, 1.149, 24.879], [-0.086, 1.462, 23.052], [5.161, 3.956, 24.817], [3.567, 0.534, 20.093], [8.666, 2.582, 23.346], [7.528, 5.086, 15.824], [8.826, 10.561, 20.058], [1.662, 1.149, 24.874], [3.705, 4.148, 20.616], [5.777, 2.13, 17.515], [5.166, 9.209, 24.825], [5.166, 7.833, 23.355], [10.211, 8.254, 18.917], [2.777, 5.329, 19.259], [3.416, 10.497, 24.45], [1.618, 8.064, 21.242], [-0.084, 10.499, 24.448], [6.577, 6.628, 14.885], [3.414, 1.463, 23.059], [8.665, 6.396, 24.876], [5.16, 6.395, 24.878], [6.919, 9.241, 22.874], [5.262, 1.363, 19.189], [-0.086, 6.715, 23.057], [1.954, 1.628, 19.443], [6.081, 10.059, 19.316], [1.663, 6.395, 24.872], [3.414, 6.716, 23.056], [1.661, 3.956, 24.811], [6.914, 6.717, 23.063], [5.23, 2.549, 21.097], [3.408, 3.985, 22.861], [-0.088, 5.245, 24.441], [6.915, 7.609, 18.991], [-0.086, 9.236, 22.87], [8.301, 4.91, 19.972], [10.252, 3.958, 20.714], [3.41, 5.246, 24.443], [5.163, 2.581, 23.35], [8.684, 2.898, 21.406], [8.383, 8.334, 14.583], [6.916, 10.499, 24.455], [6.202, 4.812, 17.218], [1.663, 2.581, 23.343], [5.222, 8.554, 17.711], [1.668, 9.207, 24.82], [8.663, 3.957, 24.815], [-0.091, 3.987, 22.858], [2.242, 7.761, 15.822], [4.867, 3.47, 16.518], [-0.06, 9.096, 20.684], [7.402, 2.051, 19.519], [6.912, 3.99, 22.864], [6.915, 1.466, 23.065], [8.666, 9.208, 24.828], [0.129, 5.731, 20.019], [1.2, 10.548, 20.358], [6.913, 5.246, 24.448], [6.909, 3.794, 20.79], [3.279, 9.108, 20.668], [1.911, 0.999, 17.525], [8.669, 1.15, 24.876], [6.873, 8.784, 20.579], [1.654, 3.052, 21.013], [5.386, 5.082, 20.636], [8.405, 3.197, 15.525], [8.846, 1.114, 17.663], [3.423, 9.239, 22.869], [8.688, 7.978, 21.17], [8.666, 7.835, 23.356], [3.092, 0.519, 16.573], [4.028, 7.564, 16.548], [2.437, 6.896, 14.118], [5.114, 8.237, 21.294], [2.177, 5.058, 17.861], [5.972, 3.828, 14.868], [8.744, 1.313, 19.163], [3.586, 1.759, 15.85], [0.153, 8.022, 15.571], [3.728, 8.275, 19.051], [9.062, 6.568, 18.822], [10.034, 2.261, 19.38], [0.56, 0.135, 11.79], [3.65, 2.82, 19.083], [6.729, 8.166, 14.72], [1.301, 9.675, 12.598], [5.821, 2.244, 12.734], [2.529, 9.847, 15.772], [9.318, 5.949, 14.773], [9.666, 9.988, 11.358], [3.248, 4.614, 16.868], [0.443, 2.938, 14.714], [8.569, 7.111, 16.728], [9.326, 7.353, 15.361], [6.097, 8.79, 13.563], [9.984, 2.945, 16.604], [6.444, 8.807, 16.11], [1.185, 3.841, 18.035]]}, "run_times": ["melt and quench of 2 cells with the learned potential PET-MAD, 64 runs (172 atoms): 2,131 to 17,304 s each on 4 vCPUs (AMD EPYC, Intel Xeon).", "r²SCAN relaxation, 128 runs (172 atoms): 285 to 2,963 s each on 16 vCPUs (AMD EPYC, Intel Xeon).", "HSE06 single point, 4 runs (172 atoms): 396 to 627 s each on 16 vCPUs (AMD EPYC)."]}